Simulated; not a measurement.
{"property": "binding energies and charge levels of a defect pair", "host": "rock-salt MgO", "formula": "MgO", "space_group": "Fm-3m", "defect": "F on a site of O next to an interstitial H", "symbol": "F_O–H_i", "method": "The defects' values and the gaps are calculated by DFT, and not measured. The main ones are the hybrid HSE06's, with PBE0's and r²SCAN's beside them where those were obtained. The program is the DFT code, a plane-wave PAW code, at 420 eV, with one mean-value k-point in each supercell. In every functional the cell is held at r²SCAN's lattice, and the host's sites and the distances between them are r²SCAN's. At each charge r²SCAN relaxed many starts in the small cell (sites, bonds made or broken, spins and random moves), and the best of those in the main cell. HSE06 then relaxed the best few at the charges that might be stable, with further starts where a carrier might settle on one atom. PBE0, whose gap is wider, relaxed HSE06's lowest states again. Charged cells have Kumagai and Oba's correction (Phys. Rev. B 89, 195205), by our own code, with the static permittivity. Band edges are the perfect crystal's in the same functional, a hybrid's from a coarse mesh plus r²SCAN's change to a fine one, and they aren't shifted to the measured gap. As a check of the size, r²SCAN's lowest structures were relaxed again in the large cell. There is no spin–orbit coupling, dispersion term or vibrational energy. Each run's spin is collinear and fixed. Open shells with no net spin were tried only on dangling bonds in a covalent crystal, or where some moments had turned over by themselves. Holes on separate anions were mostly tried only with parallel spins, so their net spin is undecided.", "known_error": "Against 60 measured levels of pairs, most of them in Si and none a deep one in an oxide, this method's HSE06 missed by 0.09 eV on average and by at most 0.42, so close levels or spins may be in the wrong order, and 14 of the 60 came out metastable or at or beyond a band's edge. Against 18 measured binding energies HSE06 missed by 0.21 eV on average and by at most 0.74, nearly always binding too strongly. Other functionals' values weren't checked against measurements. Levels in wide-gap oxides and nitrides are probably less sure, since they move with the share of exact exchange. The large cell moved about 95% of r²SCAN's levels and bindings by 0.09 eV or less, though it tends to move a layered host's further. Searching 61 defects again, with three times the random moves, found a lower state in HSE06 for 5 of them, by 0.2 to 0.5 eV, and at 7 of 183 stable charges.", "definitions": "The two parts are nearest neighbours of their kinds of site, and an interstitial lies beside its partner or on an atom beside it. A binding energy is the separate parts' energy less the pair's, so it's positive where they attract. At a fixed charge the parts share it in the cheapest way that their counted states allow, which may leave a hole (h⁺) or an electron (e⁻) to the crystal. At a given Fermi level each has its own stable charge, and electrons come and go at that level. A neutral defect is the lowest of its neutral state and its charged ones with their carriers given to the crystal, at the band's edge or self-trapped. Each charge has the lowest sites, shape and spin that were found for it, so a level may join states on unlike sites. Levels are thermodynamic. Stable charges, structures and unlabelled values are HSE06's. A level at or just beyond an edge is of a localised state, and may lie inside the real gap, above all where HSE06's is too narrow. Another functional's values are for the same charges, from its own valence band, and may lie outside its own gap. They're left out where no such state was obtained in it, or its lowest isn't counted. A state isn't counted if a carrier has over 30% of its weight spread on the far half of the atoms, so shallow, hydrogen-like levels are missing, and such a donor or acceptor shows as charged across the gap. Nor is one in which the host breaks down at an extreme charge, by joining its anions with more holes than the parts bring or by further atoms leaving their sites, though most that have a milder charge's shape do count, as do most pairs with v_O at +2. Such states weren't searched in full. A state's energy is its cell's less the perfect cell's, with its electrons exchanged at the valence band's top and no reservoir for its atoms. Its nearest atoms are in Å from its middle. An atom's moment is the spin in its share of the cell, which can be a neighbour's dangling bond's. A small v is a vacancy.", "notes_with_values_in_HSE06_unless_they_name_another_method": [], "band_gap_eV": {"HSE06": 6.54, "PBE0": 7.28, "r2SCAN": 5.68}, "binding_energies": {"at_fixed_charge": [{"reaction": "F_O(+1) + H_i(+1) → F_O–H_i(+2)", "binding_eV": {"HSE06": -0.38, "PBE0": -0.38, "r2SCAN": -0.39, "r2SCAN_in_the_large_cell": -0.37}}, {"reaction": "F_O(+1) + H_i(-1) → F_O–H_i(0)", "binding_eV": {"HSE06": 1.9, "PBE0": 1.91, "r2SCAN": 1.92, "r2SCAN_in_the_large_cell": 1.91}}], "by_fermi_level_in_HSE06": [{"fermi_level": "the valence band's top", "reaction": "F_O(+1) + H_i(+1) → F_O–H_i(+2)", "binding_eV": {"HSE06": -0.38}}, {"fermi_level": "mid-gap", "reaction": "F_O(+1) + H_i(+1) → F_O–H_i(+2)", "binding_eV": {"HSE06": -0.38}}, {"fermi_level": "the conduction band's bottom", "reaction": "F_O(+1) + H_i(-1) → F_O–H_i(0)", "binding_eV": {"HSE06": 1.9}}], "between_neutral_defects_in_HSE06": {"binding_eV": {"HSE06": 4.27}, "with_their_carriers_in_the_crystal": ["F_O(+1)"]}}, "stable_charges_in_HSE06": [2, 0], "charge_transition_levels": [{"transition": "(+2/0)", "above_valence_band_eV": {"HSE06": 3.7, "PBE0": 4.08, "r2SCAN": 2.87, "r2SCAN_in_the_large_cell": 2.88}, "below_conduction_band_in_HSE06_eV": 2.84}], "levels_of_metastable_charges_between": [{"transition": "(+2/+1)", "above_valence_band_eV": {"HSE06": 4.85, "r2SCAN": 3.85}, "below_conduction_band_in_HSE06_eV": 1.69}, {"transition": "(+1/0)", "above_valence_band_eV": {"HSE06": 2.55, "r2SCAN": 1.89}, "below_conduction_band_in_HSE06_eV": 3.99}], "parts_alone": {"F_O": {"stable_charges_in_HSE06": [1], "charge_transition_levels": [], "levels_at_or_just_beyond_an_edge_in_HSE06": [{"transition": "(+1/-1)", "above_valence_band_eV": {"HSE06": 6.85, "PBE0": 7.25, "r2SCAN": 6.15, "r2SCAN_in_the_large_cell": 6.15}, "below_conduction_band_in_HSE06_eV": -0.31, "below_conduction_band_in_PBE0_eV": 0.03}]}, "H_i": {"stable_charges_in_HSE06": [1, -1], "charge_transition_levels": [{"transition": "(+1/-1)", "above_valence_band_eV": {"HSE06": 4.84, "PBE0": 5.23, "r2SCAN": 4.03, "r2SCAN_in_the_large_cell": 4.02}, "below_conduction_band_in_HSE06_eV": 1.7}], "levels_of_metastable_charges_between": [{"transition": "(+1/0)", "above_valence_band_eV": {"HSE06": 5.52, "r2SCAN": 4.54}, "below_conduction_band_in_HSE06_eV": 1.02}, {"transition": "(0/-1)", "above_valence_band_eV": {"HSE06": 4.17, "r2SCAN": 3.51}, "below_conduction_band_in_HSE06_eV": 2.37}]}}, "states": [{"method": "HSE06", "charge": 2, "stable_for_fermi_levels_eV": [0.0, 3.7], "net_spin_μB": 0, "structure": "One H lies between the sites, with 1 O at 0.97 Å. One F lies on a 6-fold site of O, with 6 Mg at 2.20 to 2.25 Å. Those two atoms are 3.71 Å apart.", "energy_eV": {"HSE06": -261.039}, "of_which_Kumagai_Oba_correction_eV": 0.759, "nearest_atoms": ["H 0.27 -1.30 1.30", "F -0.27 1.30 -1.30", "O -0.29 -0.74 0.74", "Mg 2.02 -0.72 0.72", "Mg -0.33 -3.08 0.73", "Mg -0.33 -0.73 3.08", "Mg -0.26 -0.90 -1.40", "Mg -0.26 1.41 0.90", "Mg 1.94 1.34 -1.34", "O 1.78 -2.82 0.77", "Mg -2.48 1.33 -1.32", "O 1.78 -0.76 2.83", "O -0.28 -2.83 2.83", "Mg -0.27 1.33 -3.54", "Mg -0.27 3.55 -1.33", "Mg 1.82 -2.86 2.87", "Mg -2.44 -0.79 0.79", "O -2.32 -0.75 -1.30", "O -2.32 1.31 0.76", "O 1.81 -0.74 -1.32", "O 1.80 1.32 0.75"], "next_state_found": {"method": "HSE06", "higher_by_eV": {"HSE06": 0.05}, "net_spin_μB": 0, "structure": "One H lies between the sites, with 1 O at 0.97 Å. One F lies on a 6-fold site of O, with 6 Mg at 2.16 to 2.24 Å. Those two atoms are 3.19 Å apart."}}, {"method": "HSE06", "charge": 1, "stable_for_fermi_levels_eV": null, "net_spin_μB": 1, "structure": "One F lies 0.31 Å from a 6-fold site of O, with 1 H at 1.99 Å and 6 Mg at 2.05 to 2.44 Å. One H lies between the sites, with 4 Mg at 1.90 to 2.00 Å, 3 O at 1.92 to 1.93 Å and 1 F at 1.99 Å. Those two atoms are 1.99 Å apart. Its largest moments, in μB, are 0.50 on H, 0.13 on O, 0.13 on O and 0.13 on O.", "energy_eV": {"HSE06": -256.188}, "of_which_Kumagai_Oba_correction_eV": 0.202}, {"method": "HSE06", "charge": 0, "stable_for_fermi_levels_eV": [3.7, 6.54], "net_spin_μB": 0, "structure": "One F lies 0.76 Å from a 6-fold site of O, with 1 H at 1.89 Å and 3 Mg at 1.89 to 1.90 Å. One H lies between the sites, with 3 Mg at 1.77 Å and 1 F at 1.89 Å. Those two atoms are 1.89 Å apart.", "energy_eV": {"HSE06": -253.635}, "of_which_Kumagai_Oba_correction_eV": 0, "nearest_atoms": ["F 0.55 0.55 -0.55", "H -0.55 -0.55 0.55", "Mg 0.06 0.07 2.09", "Mg -2.09 0.07 -0.07", "Mg 0.07 -2.09 -0.06", "Mg 0.13 0.13 -2.35", "Mg 2.35 0.13 -0.13", "Mg 0.13 2.35 -0.13", "O 0.12 -2.09 2.09", "O -2.09 -2.09 -0.12", "O -2.10 0.12 2.09", "O 2.28 2.28 -0.10", "O 0.10 2.28 -2.28", "O 2.28 0.10 -2.28", "Mg -1.99 -1.99 1.99", "Mg 2.22 2.22 -2.22"]}], "search": {"charges_tried": [-2, -1, 0, 1, 2], "r2SCAN_relaxations_in_the_small_cell": 261, "r2SCAN_relaxations_in_the_main_cell": 31, "HSE06_relaxations": 6}, "host_crystal": {"lattice": "relaxed in r²SCAN", "primitive_cell_Å": ["2.1022 -2.1022 0.0000", "-2.1022 0.0000 -2.1022", "2.1022 2.1022 0.0000"], "atoms_Å": ["Mg 0.0000 0.0000 0.0000", "O 2.1022 0.0000 0.0000"], "static_permittivity_in_r2SCAN_xx_yy_zz": [9.8, 9.8, 9.8], "supercells": {"small": {"atoms": 78, "nearest_image_Å": 9.9}, "main": {"atoms": 160, "nearest_image_Å": 12.6, "matrix": [[1, 4, 5], [-1, -2, 3], [3, -2, -1]], "k_point": [0.23, -0.23, -0.25]}, "large": {"atoms": 350, "nearest_image_Å": 16}}}, "run_times": ["search of many r²SCAN relaxations, four at a time, in the small cell, 9 runs (78 to 79 atoms): 475 to 1,320 s each on 16 vCPUs (AMD EPYC, Intel Xeon).", "r²SCAN relaxation, in the main cell, 32 runs: 43 to 215 s each on 8 vCPUs (AMD EPYC, Intel Xeon).", "HSE06 band edges, in the primitive cell (2 atoms): 10 s on 32 vCPUs (AMD EPYC).", "r²SCAN band edges, in the primitive cell, 2 runs (2 atoms): 6 to 21 s each on 32 vCPUs (AMD EPYC).", "HSE06 relaxation, in the main cell, 7 runs: 5 to 11 s each on one H100.", "r²SCAN relaxation, in the large cell, 3 runs: 6 s each on one H100.", "PBE0 relaxation, in the main cell, 3 runs: 5 to 6 s each on one H100.", "PBE0 band edges, in the primitive cell (2 atoms): 7 s on 32 vCPUs (AMD EPYC)."]}